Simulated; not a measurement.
{"formula": "Sr2Ca3Zn2", "space_group": "C2/m", "property": "magnetic moments under pressure", "method": {"name": "r²SCAN, from cells of slightly less and more volume with the shape and atoms relaxed, at 0 K", "program": "dft", "known_error": "In our tests of r²SCAN on three strongly magnetic metals, the net moment's fall with pressure was within 12% of the measured one in two of them, but three times too small in YFe₂, and in 29 crystals whose d ln m/d ln V was 1 or more, another meta-GGA found no magnetic order in half, and typically differed by a factor of two in the rest."}, "notes": ["The remaining notes are on the crystal's structure and ground state.", "r²SCAN can give a metal moments that are too large, or that the real one lacks, and can choose the wrong order."], "structure": {"cell": {"a": 13.312, "b": 4.32, "c": 9.837, "beta": 115.29}, "sites": [["Sr", "4i", 0.3416, 0, 0.1963], ["Ca", "2a", 0, 0, 0], ["Ca", "4i", 0.1255, 0, 0.4338], ["Zn", "4i", 0.3381, 0, 0.7751]], "relaxed_in": "r²SCAN", "starting_structure": "a calculated one from the Alexandria database"}, "values": {"log_moment_slope_with_log_volume": -0.12, "hydrostatic_bulk_modulus_GPa": 20.7}, "ground_state": {"method": "r²SCAN", "program": "dft", "energy_above_hull_meV_per_atom": 31, "magnetic_order": "ferromagnetic", "kind_of_order_is_decided_in_this_method": false}, "notes_on_the_results": {"notes": ["With 2% less and more volume (steps of 0.02 in ln V), and the shape and atoms relaxed, in the same magnetic order, the pressure changes by +0.43 and −0.40 GPa, which is a bulk modulus of 20.7 GPa. Each 1% of volume changes a by 0.37%, b by 0.24% and c by 0.36%, and the angles too.", "The integral of the spin density's size, which is 0.35 μB per atom, changes by +0.23% when squeezed and by −0.25% when stretched, so d ln m/d ln V is −0.12. The net moment changes by −0.025 and +0.027 μB per formula unit."]}, "run_times": {"this_property": ["r²SCAN relaxation in a fixed cell, 7 runs (7 atoms, 400 k-points, spin-polarised): from 34 s (1 step) to 83 s (4 steps) on 16 vCPUs (AMD EPYC), summing to 6.6 min."]}}